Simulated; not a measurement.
{"formula": "Ba2ZnNpO6", "space_group": "Fm-3m", "property": "band gap", "method": {"name": "HSE06, without phonons or spin–orbit coupling", "program": "dft", "known_error": "We have no test on such magnets, and in our tests on four magnetic dioxides of actinides HSE06 missed the measured gap by 0.3 eV on average."}, "notes": ["Whether the gap is direct is judged in the zone of the magnetic cell, which is twice as large as the crystal's primitive cell and folds its bands.", "Spin–orbit coupling, which is left out, splits a partly filled f shell, and may change this gap markedly.", "The remaining notes are on the crystal's structure and ground state.", "A partly filled 5f shell has several states in r²SCAN, and a calculation can end in one that is up to 0.1 eV per atom above the lowest, with another gap and another ranking of the magnetic orders.", "The ground state's moments on neptunium are the spins alone, without the orbital moments that spin–orbit coupling brings. The real moments on neptunium, and their order, may be quite different, or they may vanish.", "r²SCAN puts the filled 5f levels of neptunium too high and the empty ones too low, so the real gap may be much wider than r²SCAN's, as it was by 1.5 to 2 eV in our tests of three dioxides.", "r²SCAN can choose the wrong magnetic order, or give one to a crystal that really has none."], "structure": {"cell": {"a": 8.359}, "sites": [["Ba", "8c", 0.25, 0.25, 0.25], ["Zn", "4a", 0, 0, 0], ["Np", "4b", 0.5, 0.5, 0.5], ["O", "24e", 0.2531, 0, 0]], "relaxed_in": "r²SCAN", "starting_structure": "a calculated one from the Alexandria database"}, "values": {"band_gap_eV": 3.75, "gap_type": "direct", "least_direct_gap_eV": 3.75, "band_gap_with_spin_orbit_eV": null}, "ground_state": {"method": "r²SCAN", "program": "dft", "energy_above_hull_meV_per_atom": 0, "band_gap_eV": 2.36, "band_gap_with_spin_orbit_eV": 1.95, "magnetic_order": "antiferromagnetic"}, "notes_on_the_results": {"notes": ["HSE06 with spin–orbit coupling isn't set up here for magnets. The change that the coupling makes in r²SCAN would leave a gap of 3.33 eV, but what it does to this partly filled shell there needn't hold in HSE06."]}, "run_times": {"this_property": ["HSE06 single point with band energies, 2 runs (20 atoms, 32 k-points, bands at 2 k-points, spin-polarised): 1.8 to 4.0 min each on 16 vCPUs.", "PBEsol+U single point, 2 runs (20 atoms, 8 k-points, spin-polarised): 6 to 7 s each on 4 vCPUs (AMD EPYC).", "PBEsol+U search for the lowest filling of the orbitals (20 atoms, 8 k-points, spin-polarised, light settings): 4 s on 4 vCPUs (AMD EPYC).", "Together these used 95 vCPU-minutes."]}}